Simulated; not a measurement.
{"formula": "RbSnH3", "space_group": "Pnma", "property": "relaxed structure and formation energy", "method": {"name": "r²SCAN", "program": "dft", "known_error": "On compounds other than oxides and halides in our tests, it missed measured formation enthalpies by 0.06 eV per atom and volumes by 1.6% on average. Its competing phases and elements may have used any of our builds. Put on one zero, their energies agreed within 0.13 meV per atom in nine of ten, but about one magnetic run in fifty ended in another state."}, "notes": ["The values with spin–orbit coupling rest on a further run, with no atom moved. All the others leave it out.", "The hull is built from a list of measured and predicted phases of these elements, in the same method. Most of those were relaxed by a learned potential and then loosely by DFT, which in a few left the potential's cell as it was.", "The formation energy leaves out zero-point energy, which matters with so much hydrogen.", "A label such as H1 counts that element's sites, in the structure's order.", "The formation energy is relative to bcc Rb, grey Sn and H₂ molecules.", "Our list of phases has no other structure of this formula, so none was compared.", "The gap in r²SCAN is typically 20 to 30% too narrow, by our tests."], "structure": {"cell": {"a": 9.545, "b": 5.834, "c": 7.554}, "sites": [["Rb", "4c", 0.1819, 0.25, 0.1441], ["Sn", "4c", 0.0497, 0.25, 0.6451], ["H", "4c", 0.3662, 0.25, 0.8019], ["H", "8d", 0.0824, 0.0291, 0.8077]], "relaxed_in": "r²SCAN", "before_relaxation": {"source": "a guess, made by putting other elements into a known structure and scaling its cell", "space_group": "Pnma", "cell": {"a": 9.585, "b": 5.899, "c": 7.432}, "sites": [["Rb", "4c", 0.1857, 0.25, 0.1579], ["Sn", "4c", 0.0515, 0.25, 0.6541], ["H", "4c", 0.3899, 0.25, 0.8352], ["H", "8d", 0.0839, 0.0689, 0.8021]]}}, "values": {"formation_energy_eV_per_atom": -0.137, "energy_above_hull_meV_per_atom": 23, "cohesive_energy_eV_per_atom": 2.34, "band_gap_eV": 2.77, "gap_is_direct": true, "least_direct_gap_eV": 2.77, "density_g_per_cm3": 3.27, "volume_Å3_per_atom": 21.03, "magnetic_order": "none", "formation_energy_with_spin_orbit_eV_per_atom": -0.135, "band_gap_with_spin_orbit_eV": 2.75, "least_direct_gap_with_spin_orbit_eV": 2.75, "dimensions_of_bonding": 3, "is_polar": false, "nearest_neighbours_Å": {"Sn–H": 1.8, "Rb–H": 3.0}, "neighbours": {"Rb": "9 H at 3.00 to 3.18 Å", "Sn": "3 H (1 at 1.80 and 2 at 1.81 Å) [SnH₃ trigonal pyramid]", "H1": "1 Sn at 1.80 Å and 3 Rb (1 at 3.13 and 2 at 3.18 Å)", "H2": "1 Sn at 1.81 Å and 3 Rb (1 at 3.00, 1 at 3.02 and 1 at 3.04 Å)"}, "shortest_distances_of_other_pairs_Å": {"Sn–Sn": 3.77, "Rb–Sn": 3.88}, "lowest_mixture_of_other_formulas": [{"formula": "RbSnH", "space_group": "P2_1/m", "share_of_atoms": 0.6, "formation_energy_eV_per_atom": -0.267, "structure_is_from": "Alexandria"}, {"formula": "H2", "share_of_atoms": 0.4}], "energy_above_that_mixture_meV_per_atom": 23}, "notes_on_the_results": {"notes": ["DFT reaches this structure both by itself and after a learned potential has taken the relaxation's first steps. No distortion of lower symmetry was looked for, except any that an order of spins or orbitals brings, so the crystal may be unstable against one.", "No moments survive from a start with parallel spins.", "The band gap is direct, at Γ."]}, "run_times": {"relaxation_and_ground_state": ["The learned potential PET-MAD, first guess at the structure, which DFT may not use (20 atoms): 14 s on 4 vCPUs (Intel Xeon).", "r²SCAN single point, 4 runs (20 atoms): from 12 s (18 k-points) to 24 s (24 k-points, spin-polarised) on 4 vCPUs (Intel Xeon), summing to 79 s.", "r²SCAN relaxation (20 atoms, 24 k-points, 5 steps): 9 s on 16 vCPUs (Intel Xeon).", "r²SCAN relaxation (20 atoms, 18 k-points, 6 steps): 30 s on 4 vCPUs (Intel Xeon).", "r²SCAN single point with band energies (20 atoms, 24 k-points, bands at 57 k-points): 13 s on 16 vCPUs (Intel Xeon).", "r²SCAN single point with band energies (20 atoms, 24 k-points, bands at 4 k-points): 11 s on 4 vCPUs (Intel Xeon).", "r²SCAN+SOC single point with band energies (20 atoms, 18 k-points, bands at 12 k-points): 13 s on 16 vCPUs (Intel Xeon).", "Together these used 18 vCPU-minutes."]}}